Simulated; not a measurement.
{"formula": "VNi6Ir2", "space_group": "C2/m", "property": "magnetic ground state among collinear orders", "method": {"name": "r²SCAN", "program": "dft", "known_error": "On metals of V to Ni other than oxides and halides in our tests, it told rightly whether a magnet has a net moment or is an antiferromagnet in 82 of 96, made strong magnets' net moments 14% too large on average, and gave moments to 13 of 22 that have no magnetic order. Its competing phases and elements may have used any of our builds. Put on one zero, their energies agreed within 0.13 meV per atom in nine of ten, but about one magnetic run in fifty ended in another state."}, "notes": ["The moments are spins alone, and a site's is that within a sphere whose radius is about 0.4 of its atom's shortest bond.", "A label such as Ni1 counts that element's sites, in the structure's order.", "The values with spin–orbit coupling rest on a further run, with no atom moved and the spins started along c. All the others leave it out.", "Moments that are too large can reverse the polarisation's sign, as they do in iron.", "In our tests r²SCAN made most magnetic metals' net moments too large, a few by over half. A weak moment can be several times too large, and even a large one may not be real."], "caution": "Some of these results are doubtful; see the notes after them.", "structure": {"cell": {"a": 10.9, "b": 3.55, "c": 5.73, "beta": 108.8}, "sites": [["V", "2a", 0, 0, 0], ["Ni", "4i", 0.116, 0, 0.6771], ["Ni", "4i", 0.2246, 0, 0.3335], ["Ni", "4i", 0.3296, 0, 0.9984], ["Ir", "4i", 0.4444, 0, 0.6726]], "relaxed_in": "r²SCAN", "starting_structure": "a calculated one from the Alexandria database"}, "values": {"magnetic_order": "ferrimagnetic", "kind_of_order_is_decided_in_this_method": true, "net_moment_μB_per_formula_unit": 3.69, "magnetisation_T": 0.41, "site_moments_μB": {"V": -0.37, "Ni1": 0.63, "Ni2": 0.6, "Ni3": 0.69, "Ir": 0.3}, "spin_polarisation_at_fermi_level_percent": -39, "with_spin_orbit": {"sizes_of_spin_moments_μB": {"V": 0.34, "Ni": 0.62, "Ir": 0.29}, "net_spin_moment_μB_per_formula_unit": 3.61}, "without_it_on_the_same_k_points": {"sizes_of_spin_moments_μB": {"V": 0.37, "Ni": 0.64, "Ir": 0.31}, "net_spin_moment_μB_per_formula_unit": 3.73}, "list_of_orders": [{"order": "the ground state's order (spins opposed in none of the Ni1–Ni3 pairs at 2.46 Å, none of the Ni3–Ni3 pairs at 2.49 Å, all of the Ir–V pairs at 2.51 Å and none of the Ni2–Ni2 pairs at 2.53 Å)", "energy_meV_per_magnetic_atom": 0}, {"order": "spins opposed in none of the Ni1–Ni3 pairs at 2.46 Å, none of the Ni3–Ni3 pairs at 2.49 Å and all of the Ni2–Ni2 pairs at 2.53 Å (0.1 μB on V, 0.3 to 0.6 μB on Ni and 0.1 μB on Ir)", "energy_meV_per_magnetic_atom": 18.1}, {"order": "spins opposed in all of the Ni1–Ni3 pairs at 2.46 Å, all of the Ni3–Ni3 pairs at 2.49 Å and all of the Ni2–Ni2 pairs at 2.53 Å (0.1 μB on V, 0.2 to 0.5 μB on Ni and 0.1 μB on Ir)", "energy_meV_per_magnetic_atom": 19.1}]}, "ground_state": {"method": "r²SCAN", "program": "dft", "energy_above_hull_meV_per_atom": 59}, "notes_on_the_results": {"notes": ["By their coarse meshes of k-points, the list's energies can be several meV off.", "The polarisation is averaged over about 0.1 eV, and is negative since it favours the minority spin.", "Spins are parallel out to 2.53 Å, and opposed in all of the Ni1–V pairs at 2.56 Å and in all of the Ni3–V pairs at 2.57 Å.", "This is the lowest state found from 63 collinear starts. The list's distances and energies, per V or Ni atom, are from rougher runs with fewer k-points, on the structure relaxed from parallel spins. Some spins of a parallel start turned over by themselves, so there is no relaxed parallel state to compare with. The list leaves out further states, from +24 up."]}}